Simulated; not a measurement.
{"series": "Scattering at the faces of Rh (fcc), with half of a further layer, on random sites", "what_changes": "the face", "about": "These values are gathered from the members' own records, and the series may have further members that aren't given here. A pair of members is compared in the methods that have both. The methods disagree on it if two put it in opposite orders, each by more than any stated margin, and it's otherwise too close to tell if one is within that margin. Signs are counted likewise. A percentage is null where the mean size is within the margin. Agreement between methods doesn't show that they're right.", "quantities": [{"quantity": "drift_lost", "methods_and_checks": ["Plane-wave PAW DFT in the DFT code gave the probabilities with which the face reflects each Bloch state at the Fermi level of a half-infinite crystal into each other one. Boltzmann's equation then gave what that costs a current along the face, with the crystal's own band velocities and one mean free path for all states. Nothing is fitted. Structures were relaxed in r²SCAN (with rVV10 under a sheet), in cells about 1 nm wide, but for steps and ordered layers. A learned potential first relaxed any defects and roughness, and annealed or melted any cover that was laid at random, which may have ordered. All methods share those structures. Faces and their endings were chosen by their geometry, and not by their energies. drift_lost is 0 for a face that keeps every electron's velocity along it, and 1 for a diffuse one, and it passes 1 where electrons are turned back. One minus it is the specularity that gives a thick film the same resistivity under Fuchs' boundary condition on this crystal's own Fermi surface. That isn't the one that the free-electron formula would fit, nor the share that keeps its wavevector. The added resistivity times the thickness is for one such face on a film that is much thicker than the mean free path, and doesn't depend on that path. Both are means over the current's directions in the face, unless one is named. A point defect's cross-section is the rise in drift_lost over the flat bare face's, times the area for each defect. The atoms are frozen. Left out are roughness on scales beyond the cell, any conduction by surface states or by a covering layer itself, collisions while an electron lingers at the face, and a thin film's own quantised bands. This method missed its lab check. The main method differed from 14 measured rises in resistivity of thin single-crystal films, of 6 elemental metals, by a factor of 1.8 on average (all too low), with a guessed roughness or cover and the other face diffuse. In the one magnet it was over fourfold too low. It differed from 12 measured effects of covering or roughening a face by a factor of 2.0 on average, and on differences between one metal's covers did hardly better than predicting none. Nearly all of those measurements are from one laboratory. No compound has a firm check. Earlier calculations of scattering at faces missed too. For adsorbates in eight small cells, a cutoff of 570 eV, a thicker slab and a denser self-consistent mesh each moved drift_lost by at most 1.5%, four times the summed k-points by at most 3% (but one bare face's by 7%), and a deeper and finer relaxation by at most 6%. Cells 1.5 times as wide moved it by at most 3% for four rough faces and by +13% for an oxidised one, and raised four lone adsorbates' cross-sections by 0 to 23%. A smearing of 0.2 eV can itself change a face's reflections. Quantum wave packets, in tight-binding models fitted to DFT, were run on wide unrelaxed films 4 to 10 nm thick, with a lifetime of 15 fs. Their rise over the bulk's resistivity was the following multiple of this model's for the same finite film: 1.07 to 1.4 for rough Cu(111) and Cu(100), 1.4 to 1.6 for rough Rh(111), 1.6 to 2.4 for rough Mo(100), 0.8 to 0.9 for flat Cu(111), 1.2 to 1.3 for flat Rh(111), and 1.6 to 1.9 for flat Mo(100). On flat Cu(100) they gave a rise of 2 to 4%, where this model gives under 0.5%."], "members": [{"member": "Rh(111)", "note": "A whole layer of the conductor is 2.19 Å thick.", "r²SCAN": 0.89, "PBEsol": 0.886, "LAK": 0.916}, {"member": "Rh(100)", "note": "A whole layer of the conductor is 1.9 Å thick.", "r²SCAN": 0.871, "PBEsol": 0.853, "LAK": 0.887}, {"member": "Rh(110)", "note": "A whole layer of the conductor is 1.34 Å thick.", "r²SCAN": 0.824, "PBEsol": 0.81, "LAK": 0.835}], "agreement": {"margin": 0.02, "all methods": {"on_each_member's_sign": {"agree": 3, "disagree": 0}, "on_each_pair's_order": {"agree": 2, "disagree": 0, "too_close_to_tell": 1}}, "PBEsol against r²SCAN": {"on_each_member's_sign": {"agree": 3, "disagree": 0}, "on_each_pair's_order": {"agree": 2, "disagree": 0, "too_close_to_tell": 1}, "mean_difference": -0.012, "mean_absolute_difference_as_percent_of_the_mean_size": 1.4, "mean_absolute_difference_in_changes_between_members_as_percent_of_their_mean_size": 21.2}, "LAK against r²SCAN": {"on_each_member's_sign": {"agree": 3, "disagree": 0}, "on_each_pair's_order": {"agree": 2, "disagree": 0, "too_close_to_tell": 1}, "mean_difference": 0.0177, "mean_absolute_difference_as_percent_of_the_mean_size": 2.1, "mean_absolute_difference_in_changes_between_members_as_percent_of_their_mean_size": 22.7}}}, {"quantity": "one face's added resistivity times the film's thickness, in µΩ cm nm", "methods_and_checks": ["Plane-wave PAW DFT in the DFT code gave the probabilities with which the face reflects each Bloch state at the Fermi level of a half-infinite crystal into each other one. Boltzmann's equation then gave what that costs a current along the face, with the crystal's own band velocities and one mean free path for all states. Nothing is fitted. Structures were relaxed in r²SCAN (with rVV10 under a sheet), in cells about 1 nm wide, but for steps and ordered layers. A learned potential first relaxed any defects and roughness, and annealed or melted any cover that was laid at random, which may have ordered. All methods share those structures. Faces and their endings were chosen by their geometry, and not by their energies. drift_lost is 0 for a face that keeps every electron's velocity along it, and 1 for a diffuse one, and it passes 1 where electrons are turned back. One minus it is the specularity that gives a thick film the same resistivity under Fuchs' boundary condition on this crystal's own Fermi surface. That isn't the one that the free-electron formula would fit, nor the share that keeps its wavevector. The added resistivity times the thickness is for one such face on a film that is much thicker than the mean free path, and doesn't depend on that path. Both are means over the current's directions in the face, unless one is named. A point defect's cross-section is the rise in drift_lost over the flat bare face's, times the area for each defect. The atoms are frozen. Left out are roughness on scales beyond the cell, any conduction by surface states or by a covering layer itself, collisions while an electron lingers at the face, and a thin film's own quantised bands. This method missed its lab check. The main method differed from 14 measured rises in resistivity of thin single-crystal films, of 6 elemental metals, by a factor of 1.8 on average (all too low), with a guessed roughness or cover and the other face diffuse. In the one magnet it was over fourfold too low. It differed from 12 measured effects of covering or roughening a face by a factor of 2.0 on average, and on differences between one metal's covers did hardly better than predicting none. Nearly all of those measurements are from one laboratory. No compound has a firm check. Earlier calculations of scattering at faces missed too. For adsorbates in eight small cells, a cutoff of 570 eV, a thicker slab and a denser self-consistent mesh each moved drift_lost by at most 1.5%, four times the summed k-points by at most 3% (but one bare face's by 7%), and a deeper and finer relaxation by at most 6%. Cells 1.5 times as wide moved it by at most 3% for four rough faces and by +13% for an oxidised one, and raised four lone adsorbates' cross-sections by 0 to 23%. A smearing of 0.2 eV can itself change a face's reflections. Quantum wave packets, in tight-binding models fitted to DFT, were run on wide unrelaxed films 4 to 10 nm thick, with a lifetime of 15 fs. Their rise over the bulk's resistivity was the following multiple of this model's for the same finite film: 1.07 to 1.4 for rough Cu(111) and Cu(100), 1.4 to 1.6 for rough Rh(111), 1.6 to 2.4 for rough Mo(100), 0.8 to 0.9 for flat Cu(111), 1.2 to 1.3 for flat Rh(111), and 1.6 to 1.9 for flat Mo(100). On flat Cu(100) they gave a rise of 2 to 4%, where this model gives under 0.5%."], "members": [{"member": "Rh(111)", "note": "A whole layer of the conductor is 2.19 Å thick.", "r²SCAN": 4.62, "PBEsol": 4.62, "LAK": 4.74}, {"member": "Rh(100)", "note": "A whole layer of the conductor is 1.9 Å thick.", "r²SCAN": 5.8, "PBEsol": 5.72, "LAK": 5.85}, {"member": "Rh(110)", "note": "A whole layer of the conductor is 1.34 Å thick.", "r²SCAN": 4.92, "PBEsol": 4.86, "LAK": 4.96}], "agreement": {"margin": 0.3, "all methods": {"on_each_member's_sign": {"agree": 3, "disagree": 0}, "on_each_pair's_order": {"agree": 2, "disagree": 0, "too_close_to_tell": 1}}, "PBEsol against r²SCAN": {"on_each_member's_sign": {"agree": 3, "disagree": 0}, "on_each_pair's_order": {"agree": 2, "disagree": 0, "too_close_to_tell": 1}, "mean_difference": -0.0467, "mean_absolute_difference_as_percent_of_the_mean_size": 0.9, "mean_absolute_difference_in_changes_between_members_as_percent_of_their_mean_size": 6.8}, "LAK against r²SCAN": {"on_each_member's_sign": {"agree": 3, "disagree": 0}, "on_each_pair's_order": {"agree": 2, "disagree": 0, "too_close_to_tell": 1}, "mean_difference": 0.07, "mean_absolute_difference_as_percent_of_the_mean_size": 1.4, "mean_absolute_difference_in_changes_between_members_as_percent_of_their_mean_size": 6.8}}}]}